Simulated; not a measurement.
{"formula": "Ba3Sn2P4", "space_group": "P2_1/c", "property": "point defect", "of": {"defect": "N on P's site", "site": ["P", "4e", 0.4688, 0.072, 0.2811]}, "method": {"name": "r²SCAN+rVV10 supercell at one k-point, searched from several starting structures in PBEsol, corrected for its size, and set against HSE06's band edges", "program": "VASP 6.6.1, with our DFT code for the band edges and the permittivity, and pydefect 0.10.1 for the correction"}, "notes": ["Charges from +2 to −2 were calculated, in a supercell of 108 atoms whose images lie 13.1 Å apart. There, at one mean-value k-point, away from Γ, VASP relaxed 21 defect structures with PBEsol, and then, with r²SCAN+rVV10, the best at each charge that the defect held. A relaxation stops, often at its first step in the second functional, once it is predicted to gain under 4 meV more in the first or 8 meV in the second, and that gain is counted. One that runs out of steps may have up to 50 meV left. The size correction (after Kumagai and Oba) uses a static permittivity of 16.8 to 18.2 by axis. Of three sites it is on the one that is lowest at a charge of 0, by 0.09 and 0.28 eV in PBEsol. Its other charges were started only there, and on another site its levels may differ. Of the four sites that P has, only three were calculated.", "An electron that might trap itself beside it wasn't sought. Only the nearest neighbours are listed, so longer bonds may be left out."], "caution": "Some of these results are doubtful; see the notes after them.", "structure": {"cell": {"a": 7.906, "b": 19.331, "c": 7.878, "beta": 112.82}, "sites": [["Ba", "4e", 0.1813, 0.1955, 0.0515], ["Ba", "4e", 0.233, 0.0614, 0.5481], ["Ba", "4e", 0.2968, 0.688, 0.9302], ["Sn", "4e", 0.2276, 0.5055, 0.5542], ["Sn", "4e", 0.3542, 0.6203, 0.413], ["P", "4e", 0.0268, 0.5571, 0.7099], ["P", "4e", 0.0694, 0.6793, 0.1989], ["P", "4e", 0.4421, 0.1897, 0.8166], ["P", "4e", 0.4688, 0.072, 0.2811]], "relaxed_in": "r²SCAN+rVV10", "starting_structure": "a measured one from the Crystallography Open Database"}, "values": {"stable_charges": null, "transition_levels": null, "formation_energy_with_fermi_level_at_valence_band_top_eV": null, "formation_energy_with_fermi_level_in_mid_gap_eV": null}, "ground_state": {"method": "r²SCAN+rVV10", "program": "our DFT code", "energy_above_hull_meV_per_atom": 0, "magnetic_order": "none"}, "notes_on_the_results": {"notes": ["The band edges are HSE06's, by our DFT code, 1.3 eV apart. Aligned by the mean electrostatic potential, HSE06's valence-band top lies 0.23 eV below r²SCAN+rVV10's, and its conduction-band bottom 0.18 eV above r²SCAN+rVV10's, whose gap is 0.94 eV with the supercell's settings. These values leave out spin–orbit coupling, which hardly changes the ground state's gap. Unless it is said below, a deep level stays put while those edges move, so its depth changes by that edge's shift.", "The defect's levels aren't settled, since the search for a trapped hole found only one that is spread over many atoms, whose depth this method can't give.", "What follows is what came out all the same, and none of it is settled. The states that are counted give no level in the gap.", "At a charge of 0, it has 2 Sn at 2.12 to 2.19 Å, where P had 2 Sn at 2.54 to 2.61 Å, and lies 0.4 Å off the site.", "Formation energy, not settled: 1.80 eV with the Fermi level in mid-gap (1.80 eV at the valence-band top and 1.80 eV at the conduction-band bottom), under the conditions of growth that favour the defect most, with chemical potentials, counted from the elements at 0 K, of −1.17 eV for N and −0.70 eV for P, in equilibrium with solid BaSn₂ from the Materials Project, solid Ba₃P₃N₇ (structure by analogy) and solid Ba₃SnP₃ from the Materials Project.", "The remaining notes are on the crystal's structure and ground state.", "At its size, the gap in r²SCAN+rVV10 is typically 20 to 40% too narrow, by our tests, and can be under half the real one."], "on_the_method": {"known_error": "This sort of defect wasn't checked systematically, but donors' levels deeper than 0.1 eV were 0.4 eV from measured ones on average, and anion vacancies' 0.6 eV; formation energies were 0.5 eV off for Schottky and Frenkel pairs, nearly all in halides, and a like calculation of neutral oxygen vacancies was 0.8 eV off."}}, "run_times": {"this_property": ["Our DFT code, r²SCAN single point (36 atoms, 10 k-points): 37 s on 4 vCPUs (AMD EPYC).", "Our DFT code, r²SCAN single point (36 atoms, 48 k-points): 29 s on 16 vCPUs (AMD EPYC).", "Our DFT code, r²SCAN single point with band energies, 3 runs (36 atoms, 10 k-points): from 17 s (bands at 10 k-points) to 42 s (bands at 43 k-points) on 16 vCPUs (AMD EPYC), summing to 78 s.", "Our DFT code, HSE06 single point with band energies (36 atoms, 6 k-points, bands at 3 k-points): 5.1 min on 32 vCPUs (AMD EPYC).", "Our DFT code, r²SCAN single point with band energies (36 atoms, 20 k-points, bands at 4 k-points): 21 s on 16 vCPUs (AMD EPYC).", "Our DFT code, r²SCAN DFPT Γ-point phonons, permittivity and Born charges with their ground state (36 atoms, 24 k-points, further k-points of its own for the field's response): 8.5 min on 16 vCPUs (AMD EPYC).", "pydefect, finite-size charge corrections, 25 runs: 2 to 7 s each on 4 vCPUs, summing to 83 s.", "Its runs, timed or not, include those on the perfect crystal, and any on an element, but not those behind its hull of competing phases."]}}